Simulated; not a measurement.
{"material": "amorphous Y₀.₉Hf₀.₁O₁.₅₅ on Ge", "family": "amorphous oxides melted in DFT on cubic channels", "design": {"channel": "Ge", "host": "Y", "guest": "Hf", "share": 0.1, "nitrogen": 0}, "what": "band alignment of amorphous Y₀.₉Hf₀.₁O₁.₅₅ and Ge(001), as the mean of 4 stacks", "method": "A stack is periodic, with two abrupt interfaces on Ge(001), and has no native oxide, interlayer, hydrogen or fixed charge. The insulator has just enough extra anions to take the electrons of the faces' cut bonds. The insulator was first melted and quenched between the faces by the learned potential PET-MAD. It was melted again by Langevin dynamics in r²SCAN (420 eV, Γ point, steps of 3 fs, every mass set to 25 u), for 3.6 ps at 4500 K, and cooled over 8.1 ps. The channel was held as the potential had left it, and its outer three planes were freed below 1100 K. Then r²SCAN relaxed it for up to about eight steps at one k-point, with the channel's inner planes held, and lined up the two sides by the potentials at their atoms. The insulator's edges are medians over 6 cells of the glass alone, which PET-MAD quenched and r²SCAN relaxed. They are from PBE0 with 1/ε∞ of exact exchange, in one snapshot of PET-MAD's zero-point and 300 K vibrations. The channel's edges are HSE06's at r²SCAN's lattice, with the valence edge raised as spin–orbit coupling raises r²SCAN's. The code is our DFT code, but for the channel's lattice and spin–orbit shift and the glass's ε∞, which are VASP's. The optical permittivity is from r²SCAN in VASP.", "check_against_measurements": {"summary": "This method failed its check, on eight pairs whose measured values were already known, all by internal photoemission in one group. The insulator's conduction edge over the channel's valence edge was 0.46 eV off about its mean miss (root mean square), where 0.35 was asked. The same stacks gave about 0.6 without the DFT melt, and one value for every pair would give 0.22. The edge lay 0.4 eV too low on silicon, on average, with ZrO₂'s 0.9 eV too low, and 0.4 eV too high on Ge and GaAs. Barriers for holes weren't scored. The channel's gap, which the barrier for electrons subtracts, is unchecked, as are the density, the permittivity and the bonds.", "properties": {}}, "caveats": ["The channel's faces keep much of the shape that the potential gave them. In trials, about three quarters of silicon's bonds to the insulator outlasted the DFT melt, and a third of Ge's and GaAs's. A silica-rich glass may melt only in part, as half or more of a silica layer's bonds outlasted it too.", "A stack has a gap if r²SCAN gives it over 0.3 eV at its one k-point. The others are averaged in, and the mean is unsound if they are the majority.", "By our own rule, a cell is partly crystallised if its cations' strongest Bragg peak is over half a perfect crystal's. Glassy ones have 0.15 to 0.4 of it, and some lie between.", "The hybrid's gaps of these glasses can miss those of real films by about 2 eV either way. Silica's is 9.9 eV against a measured 8.9 (Afanas'ev and Stesmans, 2000)."], "percent_of_stacks_with_a_gap": 100.0, "channel_gap_ev": 0.618, "values": {"electron_barrier_ev": 2.352, "hole_barrier_ev": 2.776, "insulator_gap_ev": 5.746, "density_g_cm3": 5.398, "optical_permittivity": 3.821}, "standard_errors_of_sampling": {"electron_barrier_ev": 0.132, "hole_barrier_ev": 0.113, "insulator_gap_ev": 0.08, "density_g_cm3": 0.05, "optical_permittivity": 0.027}, "standard_deviation_between_stacks_ev": 0.218, "with_the_glass_edges_from": {"r2scan": {"electron_barrier_ev": 1.789, "hole_barrier_ev": 1.692}, "hse06": {"electron_barrier_ev": 2.046, "hole_barrier_ev": 2.418}, "dielectric_dependent_pbe0_at_rest": {"electron_barrier_ev": 2.428, "hole_barrier_ev": 2.907}}, "partly_crystallised_but_counted_with_the_rest": {"stacks": "0 of 4", "cells_of_the_glass": "2 of 6"}, "without_the_dft_melt": {"electron_barrier_ev": 2.463, "hole_barrier_ev": 2.665}, "definitions": "The barrier for holes is the channel's valence edge less the insulator's, and that for electrons is the insulator's conduction edge less the channel's. By our own rule, the glass's valence edge passes over one filled level for every 20 anions, which in oxides usually puts it 0.2 to 0.7 eV under the highest, and with nitrogen can put it further. Its conduction edge passes over up to as many empty levels that are spread over fewer than ten atoms.", "run_times": ["r²SCAN and HSE06 on the channel's crystal in our DFT code (8 atoms): 44 s on 16 vCPUs (Intel Xeon).", "melt, quench and vibrations of the glass with PET-MAD, 6 runs (102 atoms): 1,525 to 1,653 s each on 4 vCPUs (AMD EPYC).", "r²SCAN relaxation of the glass in our DFT code, 6 runs (102 atoms): 103 to 610 s each on 16 vCPUs (AMD EPYC, Intel Xeon).", "levels of the glass in our DFT code, once with HSE06 and twice with dielectric-dependent PBE0, 6 runs (102 atoms): 237 to 523 s each on 16 vCPUs (AMD EPYC).", "melt and quench of the insulator on the channel with PET-MAD, 4 runs (224 atoms): 801 to 3,986 s each on 16 vCPUs (AMD EPYC, Intel Xeon).", "r²SCAN dynamics of the stack in our DFT code, 156 runs (224 atoms): 740 to 5,703 s each on 16 vCPUs (AMD EPYC, Intel Xeon).", "r²SCAN relaxation of the stack in our DFT code, 8 runs (224 atoms): 270 to 1,154 s each on 16 vCPUs (AMD EPYC, Intel Xeon)."]}